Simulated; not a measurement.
{"formula": "YCo2Sn2", "space_group": "P2_1/m", "property": "magnetic ground state among collinear orders", "method": {"name": "r²SCAN", "program": "dft", "known_error": "On metals of V to Ni other than oxides and halides in our tests, it told rightly whether a magnet has a net moment or is an antiferromagnet in 82 of 96, made strong magnets' net moments 14% too large on average, and gave moments to 13 of 22 that have no magnetic order. Its competing phases and elements may have used any of our builds. Put on one zero, their energies agreed within 0.13 meV per atom in nine of ten, but about one magnetic run in fifty ended in another state."}, "notes": ["The moments are spins alone, and a site's is that within a sphere whose radius is about 0.4 of its atom's shortest bond.", "A label such as Co2 counts that element's sites, in the structure's order.", "The values with spin–orbit coupling rest on a further run, with no atom moved and the spins started along c. All the others leave it out.", "r²SCAN puts the magnetic metals Cr, Fe and Co too low in energy beside many of their compounds, so one that has been made can seem unstable, most of all where that element is among its competing phases.", "Plain r²SCAN's moments in the antiferromagnetic metals that we tested were about right where the measured ones are large, but 1 to 2 μB too high where those are about 2 μB or less. Plain r²SCAN also gives moments, small or large, to many metals that have no magnetic order."], "caution": "Some of these results are doubtful; see the notes after them.", "values": {"magnetic_order": "antiferromagnetic", "kind_of_order_is_decided_in_this_method": true, "net_moment_μB_per_formula_unit": 0.0, "site_moments_μB": {"Co2": [1.43, -1.43], "Co1": [0.83, -0.83]}, "with_spin_orbit": {"sizes_of_spin_moments_μB": {"Co": {"from": 0.83, "to": 1.42}}}, "without_it_on_the_same_k_points": {"sizes_of_spin_moments_μB": {"Co": {"from": 0.83, "to": 1.43}}}, "list_of_orders": [{"order": "the ground state's order (spins opposed in half of the Co2–Co2 pairs at 3.11 Å, half of the Co1–Co1 pairs at 4.02 Å, 3/4 of the Co1–Co2 pairs at 4.34 Å and 3/4 at 6.66 Å)", "energy_meV_per_magnetic_atom": -17.5}, {"order": "spins opposed in half of the Co2–Co2 pairs at 3.11 Å, half of the Co1–Co1 pairs at 4.02 Å, 1/4 of the Co1–Co2 pairs at 4.34 Å and 3/4 at 6.66 Å", "energy_meV_per_magnetic_atom": -13.5}, {"order": "spins opposed in none of the Co2–Co2 pairs at 3.11 Å, all of the Co1–Co1 pairs at 4.02 Å, all of the Co1–Co2 pairs at 4.34 Å and none at 6.66 Å (0.5 to 1.3 μB on Co)", "energy_meV_per_magnetic_atom": -8.3}, {"order": "spins opposed in all of the Co2–Co2 pairs at 3.11 Å (1.4 μB on only half of the Co)", "energy_meV_per_magnetic_atom": -6.9}, {"order": "parallel spins on Co2 with Co1 opposed (0.4 to 1.2 μB on Co)", "energy_meV_per_magnetic_atom": 0}]}, "structure": {"cell": {"a": 4.4, "b": 4.391, "c": 10.025, "beta": 92.55}, "sites": [["Y", "2e", 0.2424, 0.25, 0.2649], ["Co", "2e", 0.2279, 0.25, 0.8732], ["Co", "2e", 0.7269, 0.25, 0.4999], ["Sn", "2e", 0.2441, 0.25, 0.6285], ["Sn", "2e", 0.744, 0.25, 0.0001]], "relaxed_in": "r²SCAN", "starting_structure": "a guess, made by putting other elements into a known structure and scaling its cell"}, "ground_state": {"method": "r²SCAN", "program": "dft", "energy_above_hull_meV_per_atom": 179}, "notes_on_the_results": {"notes": ["By their coarse meshes of k-points, the list's energies can be several meV off.", "The crystal's relaxation began in space group P4/nmm with 10 atoms in the primitive cell, and didn't keep that symmetry.", "Spins are opposed in all of the Co2–Co2 pairs at 2.97 Å and in none at 3.26 Å.", "This is the lowest state found from 17 collinear starts. The list's distances and energies, per Co, are from rougher runs with fewer k-points, on one structure close to the final one. With the two compared states relaxed and with the full k-points, this state lies 15.9 meV per Co below the state whose large Co spins are parallel. The list leaves out further states, from −8.3 up."]}}